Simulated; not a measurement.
{"subject": "Diffusion of the O interstitial, at charge -2, along the (100) twin boundary of ZrO2 (monoclinic)", "series": ["Interstitials diffusing along the (100) twin boundary of ZrO2 (monoclinic), in which the moving element or its charge changes", "Diffusion of the O interstitial, at charge -2, along grain boundaries of ZrO2 (monoclinic), in which the boundary changes"], "method": "Plane-wave PAW r²SCAN, at a cutoff of 540 eV, with no spin–orbit coupling, zero-point energy, tunnelling or entropy. The periodic cell has 384 sites and one defect, 10.7 Å from its images. Its size is fixed, as are the atoms at its second boundary, 20.3 Å away. The perfect crystal's cell has 240 sites, and meshes that are about as dense. A learned potential proposed the defect's forms and the hops between them, some of several atoms at once, within about 4.5 Å of the boundary. An optimiser of ours then relaxed on r²SCAN's forces the forms that might be lowest, and the forms and saddles of the lowest routes, aiming at 0.03 eV/Å, on 2 k-points and with a Gaussian smearing of 0.01 eV. Those runs had no spin. Hops in which atoms pass from site to site in a ring round the cell were left out. Each relaxed hop was traced from end to end, in steps that move no atom by more than about 0.7 Å, so a short one may have no points but its ends and its top. No frequencies were calculated. Each energy is a single point on 2 k-points, with a search for lower electronic states, extrapolated from a smearing of 0.01 eV. In the hybrids that search is the program's lighter one. The other methods are such single points on r²SCAN's deciding structures, on 2 k-points, scaled to their own volume of ZrO2: HSE06 (510 eV, lengths × 0.9964), DD-PBE0 (510 eV, lengths × 0.998) and PBEsol (510 eV, lengths × 0.9955). Lengths, charges and moments are r²SCAN's. DD-PBE0 is a dielectric-dependent hybrid, whose share of exact exchange, 0.206, is one over r²SCAN's electronic permittivity of the host. The cell's charge is fixed, on a uniform background, with no correction for its images. Levels are means over the k-points, counted from the perfect crystal's valence edge. One with little share near the defect is the host's. The cell's charge bends the bands, and so shifts them by tenths of an eV or more. A route is a chain of hops that carries the defect on without end, at least partly along the named direction, and its migration barrier is its highest point over that defect's lowest form. Of the host's atoms only O was sent from site to site, so forms and routes with antisites weren't sought, though any that turned up count. They could raise or lower the barrier. The clean boundary has the crystal's composition, and a strongly bound defect may mean that a real one doesn't. Each migration barrier counts from the lowest state in its own cell, so where the boundary binds the mover it can have a higher one than the crystal and still carry more.", "known_errors": "In random cases with a gap, a second search, twice as hard and on another potential, changed the easiest direction's value by 0.14 eV on average (10% of the mean value), and by over 0.1 eV in 2 of 12, and the other direction's by 0.05 eV on average (3% of the mean value), and by over 0.1 eV in 1 of 10. In tests, mostly of metals' grain boundaries, a new search in a cell of about twice the area changed the easiest direction's value by 0.15 eV on average (8% of the mean value), and by over 0.1 eV in 7 of 12, and the other direction's by 0.13 eV on average (6% of the mean value), and by over 0.1 eV in 3 of 11. One ordered boundary or interface at 0 K isn't a real one, which is more disordered and has many routes.", "lab_check": "This sort missed its lab check, of migration barriers in oxides. The mean error of r²SCAN was 2.69 eV for 6 measured activation energies, none in HfO₂ (75% of their size, with all of ours too low). Differences between movers in one oxide were off by 2.33 eV, or 166% of their measured size. A measured one can include the cost of forming the defect, which a migration barrier doesn't.", "clean_boundary": {"method": "r²SCAN", "crystal": "monoclinic", "disorientation_deg": 180.0, "energy_J_m2": 0.067, "excess_volume_A": 0.01, "work_of_separation_J_m2": 3.38, "roomiest_hole_radius_A": 2.05, "roomiest_hole_radius_in_the_bulk_A": 2.04, "repeat_in_coincidence_cells": 1, "found_by": "A search of 5,232 trials on interatomic potentials, ranked by the learned PET-MAD, varied the grains' slide, the boundary's number of atoms and its repeat, at the crystal's composition. r²SCAN relaxed the lowest candidates, and this is the lowest of those that ended soundly, or the simplest that ties with it."}, "gap_of_the_perfect_crystal_eV": {"r²SCAN": 4.15, "HSE06": 5.25, "DD-PBE0": 5.58, "PBEsol": 3.64}, "in_the_perfect_crystal": [{"defect": "the O interstitial", "searched": {"PET-MAD": {"starts": 114, "forms": 6, "paths": 133}, "r²SCAN": {"forms": 2, "paths": 1, "further_tops_looked_at": 3}}, "forms": [{"form": "A", "O_atom_farthest_off_a_site": {"neighbours_A": {"Zr": [2.08, 2.11, 2.22], "O": [2.37, 2.42, 2.54, 2.61, 2.62]}, "next_atom_beyond_those_A": 2.74, "Voronoi_volume_A3": 11.7, "from_the_nearest_O_site_A": 1.43, "Bader_charge_e": -1.28}, "host_atoms_well_off_their_sites": 2, "levels": {"r²SCAN": {"highest_filled": {"eV": 0.4, "share_near_the_defect": 0.8}, "lowest_empty": {"eV": 4.16, "share_near_the_defect": 0.02}}, "HSE06": {"highest_filled": {"eV": 0.41, "share_near_the_defect": 0.81}, "lowest_empty": {"eV": 5.26, "share_near_the_defect": 0.02}}}, "over_the_lowest_form_eV": {"r²SCAN": 0.0}}, {"form": "B", "O_atom_farthest_off_a_site": {"neighbours_A": {"O": [1.47]}, "next_atom_beyond_those_A": 2.2, "Voronoi_volume_A3": 10.9, "from_the_nearest_O_site_A": 0.79, "Bader_charge_e": -0.71}, "levels": {"r²SCAN": {"highest_filled": {"eV": 4.25, "share_near_the_defect": 0.05}, "lowest_empty": {"eV": 4.34, "share_near_the_defect": 0.08}}}, "over_the_lowest_form_eV": {"r²SCAN": 5.35}}], "main_hops": [{"hop": 1, "between_forms": ["A", "A"], "atoms_that_move_A": [["O", 1.09], ["O", 1.01]], "O_at_the_top": {"neighbours_A": {"Zr": [2.12, 2.13, 2.15], "O": [2.36, 2.44, 2.63]}, "next_atom_beyond_those_A": 2.67, "Voronoi_volume_A3": 12.0, "Bader_charge_e": -1.31}, "levels": {"r²SCAN": {"highest_filled": {"eV": 0.46, "share_near_the_defect": 0.86}, "lowest_empty": {"eV": 4.17, "share_near_the_defect": 0.04}}, "HSE06": {"highest_filled": {"eV": 0.48, "share_near_the_defect": 0.87}, "lowest_empty": {"eV": 5.27, "share_near_the_defect": 0.04}}}, "top_over_its_two_ends_eV": {"r²SCAN": [0.2, 0.2]}, "top_over_the_lowest_form_eV": {"r²SCAN": 0.2}}], "lowest_route_in_any_direction": {"hops_in_a_repeat": 2, "repeat_A": 5.33, "highest_hop": 1, "migration_barrier_eV": {"r²SCAN": 0.2, "HSE06": 0.22, "DD-PBE0": 0.21, "PBEsol": 0.2}}}], "at_the_boundary": [{"defect": "the O interstitial", "searched": {"PET-MAD": {"starts": 121, "forms": 14, "paths": 198}, "r²SCAN": {"forms": 3, "paths": 4, "further_tops_looked_at": 4}}, "forms": [{"form": "A", "O_atom_farthest_off_a_site": {"height_A": 1.96, "neighbours_A": {"Zr": [2.09, 2.11, 2.19], "O": [2.38, 2.42, 2.56, 2.62]}, "next_atom_beyond_those_A": 2.65, "Voronoi_volume_A3": 11.7, "from_the_nearest_O_site_A": 1.41, "Bader_charge_e": -1.29}, "host_atoms_well_off_their_sites": 2, "levels": {"r²SCAN": {"highest_filled": {"eV": 0.67, "share_near_the_defect": 0.79}, "lowest_empty": {"eV": 4.07, "share_near_the_defect": 0.0}}, "HSE06": {"highest_filled": {"eV": 0.72, "share_near_the_defect": 0.79}, "lowest_empty": {"eV": 5.16, "share_near_the_defect": 0.0}}}, "over_the_lowest_form_eV": {"r²SCAN": 0.0}}, {"form": "B", "O_atom_farthest_off_a_site": {"height_A": 3.13, "neighbours_A": {"Zr": [2.06, 2.12, 2.23], "O": [2.38, 2.42, 2.55]}, "next_atom_beyond_those_A": 2.62, "Voronoi_volume_A3": 11.7, "from_the_nearest_O_site_A": 1.35, "Bader_charge_e": -1.29}, "host_atoms_well_off_their_sites": 2, "levels": {"r²SCAN": {"highest_filled": {"eV": 0.68, "share_near_the_defect": 0.74}, "lowest_empty": {"eV": 4.07, "share_near_the_defect": 0.0}}}, "over_the_lowest_form_eV": {"r²SCAN": 0.18}}, {"form": "C", "O_atom_farthest_off_a_site": {"height_A": 1.95, "neighbours_A": {"O": [1.48]}, "next_atom_beyond_those_A": 2.19, "Voronoi_volume_A3": 10.9, "from_the_nearest_O_site_A": 0.82, "Bader_charge_e": -0.71}, "host_atoms_well_off_their_sites": 1, "levels": {"r²SCAN": {"highest_filled": {"eV": 4.28, "share_near_the_defect": 0.03}, "lowest_empty": {"eV": 4.34, "share_near_the_defect": 0.04}}}, "over_the_lowest_form_eV": {"r²SCAN": 5.28}}], "main_hops": [{"hop": 1, "between_forms": ["A", "A"], "atoms_that_move_A": [["O", 1.09], ["O", 1.02]], "O_at_the_top": {"height_A": 2.23, "neighbours_A": {"Zr": [2.1, 2.11, 2.18], "O": [2.36, 2.48]}, "next_atom_beyond_those_A": 2.64, "Voronoi_volume_A3": 12.1, "Bader_charge_e": -1.3}, "levels": {"r²SCAN": {"highest_filled": {"eV": 0.7, "share_near_the_defect": 0.82}, "lowest_empty": {"eV": 4.07, "share_near_the_defect": 0.0}}, "HSE06": {"highest_filled": {"eV": 0.75, "share_near_the_defect": 0.82}, "lowest_empty": {"eV": 5.16, "share_near_the_defect": 0.0}}}, "top_over_its_two_ends_eV": {"r²SCAN": [0.17, 0.17]}, "top_over_the_lowest_form_eV": {"r²SCAN": 0.17}}, {"hop": 2, "between_forms": ["B", "B"], "atoms_that_move_A": [["O", 1.09], ["O", 1.0]], "O_at_the_top": {"height_A": 2.83, "neighbours_A": {"Zr": [2.11, 2.12, 2.14]}, "next_atom_beyond_those_A": 2.36, "Voronoi_volume_A3": 12.1, "Bader_charge_e": -1.31}, "levels": {"r²SCAN": {"highest_filled": {"eV": 0.71, "share_near_the_defect": 0.83}, "lowest_empty": {"eV": 4.08, "share_near_the_defect": 0.0}}}, "top_over_its_two_ends_eV": {"r²SCAN": [0.18, 0.18]}, "top_over_the_lowest_form_eV": {"r²SCAN": 0.36}}, {"hop": 3, "between_forms": ["A", "B"], "atoms_that_move_A": [["O", 1.52], ["O", 1.15], ["O", 0.89]], "O_at_the_top": {"height_A": 2.02, "neighbours_A": {"Zr": [2.12, 2.15, 2.35], "O": [2.37, 2.38, 2.5, 2.57, 2.62]}, "next_atom_beyond_those_A": 2.74, "Voronoi_volume_A3": 11.9, "Bader_charge_e": -1.3}, "levels": {"r²SCAN": {"highest_filled": {"eV": 1.02, "share_near_the_defect": 0.95}, "lowest_empty": {"eV": 4.07, "share_near_the_defect": 0.0}}, "HSE06": {"highest_filled": {"eV": 1.08, "share_near_the_defect": 0.96}, "lowest_empty": {"eV": 5.16, "share_near_the_defect": 0.0}}}, "top_over_its_two_ends_eV": {"r²SCAN": [0.62, 0.44]}, "top_over_the_lowest_form_eV": {"r²SCAN": 0.62}}], "lowest_route_along_[010]": {"hops_in_a_repeat": 4, "repeat_A": {"[010]": 5.23, "[001]": 5.33}, "highest_hop": 3, "migration_barrier_eV": {"r²SCAN": 0.62, "HSE06": 0.61, "DD-PBE0": 0.61, "PBEsol": 0.6}}, "lowest_route_along_[001]": {"hops_in_a_repeat": 2, "repeat_A": {"[010]": 0.0, "[001]": 5.33}, "highest_hop": 1, "migration_barrier_eV": {"r²SCAN": 0.17, "HSE06": 0.19, "DD-PBE0": 0.19, "PBEsol": 0.17}}}], "result": {"in the perfect crystal": {"migration_barrier_eV": {"r²SCAN": 0.2, "HSE06": 0.22, "DD-PBE0": 0.21, "PBEsol": 0.2}}, "along [010]": {"migration_barrier_eV": {"r²SCAN": 0.62, "HSE06": 0.61, "DD-PBE0": 0.61, "PBEsol": 0.6}}, "along [001]": {"migration_barrier_eV": {"r²SCAN": 0.17, "HSE06": 0.19, "DD-PBE0": 0.19, "PBEsol": 0.17}}, "easiest_direction_less_the_perfect_crystal_eV": {"r²SCAN": -0.03, "HSE06": -0.02, "DD-PBE0": -0.02, "PBEsol": -0.03}, "agreement": "In r²SCAN, HSE06, DD-PBE0 and PBEsol the difference is within 0.05 eV of zero. A charged cell gives no segregation energy, so this doesn't say whether the boundary carries more or less than the crystal. A barrier can be higher only because the defect is bound.", "log10_rates": {"about": "The common logarithm of (kT/h) exp(−E/kT), per second, with that migration barrier as E. The prefactor is assumed, and entropies and correlation are left out, so it may be off by a few powers of ten. It's for a defect that is already there.", "at_400_C": {"easiest direction": {"r²SCAN": 11.9, "HSE06": 11.7, "DD-PBE0": 11.7, "PBEsol": 11.9, "spread": 0.2}, "perfect crystal": {"r²SCAN": 11.6, "HSE06": 11.5, "DD-PBE0": 11.6, "PBEsol": 11.6, "spread": 0.1}}, "at_1000_C": {"easiest direction": {"r²SCAN": 12.8, "HSE06": 12.7, "DD-PBE0": 12.7, "PBEsol": 12.8, "spread": 0.1}, "perfect crystal": {"r²SCAN": 12.6, "HSE06": 12.6, "DD-PBE0": 12.6, "PBEsol": 12.6, "spread": 0.0}}}}, "structures": {"of": "the O interstitial, at the boundary, relaxed in r²SCAN", "cell_A": [[10.4503, 5.3304, 0.0], [0.0, 10.6609, 0.0], [0.0, 0.0, 40.6984]], "boundary_at_z_A": 20.35, "symbols": "Zr Zr Zr Zr Zr Zr Zr Zr Zr Zr Zr Zr Zr Zr Zr Zr O O O O O O O O O O O O O O O O Zr Zr Zr Zr Zr Zr Zr Zr Zr Zr Zr Zr Zr Zr Zr Zr Zr Zr Zr Zr Zr Zr Zr Zr Zr Zr Zr Zr Zr Zr Zr Zr Zr Zr Zr Zr Zr Zr Zr Zr Zr Zr Zr Zr Zr Zr Zr Zr Zr Zr Zr Zr Zr Zr Zr Zr Zr Zr Zr Zr Zr Zr Zr Zr Zr Zr Zr Zr Zr Zr Zr Zr Zr Zr Zr Zr Zr Zr Zr Zr Zr Zr Zr Zr Zr Zr Zr Zr Zr Zr Zr Zr Zr Zr Zr Zr Zr Zr Zr Zr Zr Zr Zr Zr Zr Zr Zr Zr Zr Zr Zr Zr O O O O O O O O O O O O O O O O O O O O O O O O O O O O O O O O O O O O O O O O O O O O O O O O O O O O O O O O O O O O O O O O O O O O O O O O O O O O O O O O O O O O O O O O O O O O O O O O O O O O O O O O O O O O O O O O O O O O O O O O O O O O O O O O O O O O O O O O O O O O O O O O O O O O O O O O O O O O O O O O O O O O O O O O O O O O O O O O O O O O O O O O O O O O O O O O O O O O O O O O O O O O O O O O O O O O O O O O O O O O O O O O O O O O O O O O O O O O O O O O O", "lowest_form_A": [[2.4, 3.08, 1.14], [0.22, 0.42, 1.14], [2.83, 0.42, 39.56], [5.01, 3.08, 39.56], [2.4, 8.41, 1.14], [0.22, 5.75, 1.14], [2.83, 5.75, 39.56], [5.01, 8.41, 39.56], [7.62, 8.41, 1.14], [5.44, 5.75, 1.14], [8.05, 5.75, 39.56], [10.23, 8.41, 39.56], [7.62, 13.74, 1.14], [5.44, 11.08, 1.14], [8.05, 11.08, 39.56], [10.23, 13.74, 39.56], [3.93, 4.39, 0.26], [3.91, 1.72, 0.26], [1.32, 4.39, 40.44], [1.3, 1.72, 40.44], [3.93, 9.72, 0.26], [3.91, 7.06, 0.26], [1.32, 9.72, 40.44], [1.3, 7.06, 40.44], [9.15, 9.72, 0.26], [9.13, 7.06, 0.26], [6.54, 9.72, 40.44], [6.52, 7.06, 40.44], [9.15, 15.05, 0.26], [9.13, 12.38, 0.26], [6.54, 15.05, 40.44], [6.52, 12.38, 40.44], [5.01, 2.14, 3.96], [2.83, 4.8, 3.96], [0.22, 4.85, 6.24], [2.39, 2.18, 6.24], [2.83, 3.94, 9.05], [5.01, 1.27, 9.06], [2.38, 1.32, 11.34], [0.22, 3.98, 11.34], [5.0, 0.43, 14.16], [2.84, 3.09, 14.15], [0.21, 3.14, 16.39], [2.33, 0.43, 16.4], [2.92, 2.28, 19.07], [4.92, 5.04, 19.24], [2.38, 5.0, 21.46], [0.23, 2.34, 21.45], [2.84, 3.26, 24.27], [5.01, 0.6, 24.27], [2.4, 0.54, 26.55], [0.22, 3.2, 26.56], [5.01, 1.42, 29.37], [2.83, 4.08, 29.37], [0.22, 4.02, 31.65], [2.4, 1.35, 31.65], [2.83, 4.89, 34.46], [5.01, 2.23, 34.46], [2.4, 2.17, 36.74], [0.22, 4.83, 36.74], [5.01, 7.47, 3.96], [2.83, 10.13, 3.96], [0.22, 10.18, 6.24], [2.39, 7.51, 6.24], [2.83, 9.27, 9.06], [5.01, 6.61, 9.05], [2.4, 6.65, 11.33], [0.21, 9.31, 11.36], [5.03, 5.73, 14.14], [2.84, 8.39, 14.15], [0.22, 8.46, 16.42], [2.51, 5.78, 16.53], [2.88, 7.79, 19.2], [5.01, 10.49, 19.09], [2.41, 10.36, 21.45], [0.22, 7.67, 21.45], [2.83, 8.6, 24.27], [5.01, 5.93, 24.27], [2.4, 5.87, 26.56], [0.22, 8.53, 26.56], [5.01, 6.75, 29.37], [2.83, 9.41, 29.37], [0.22, 9.35, 31.65], [2.4, 6.68, 31.65], [2.83, 10.22, 34.46], [5.01, 7.56, 34.46], [2.4, 7.5, 36.74], [0.22, 10.16, 36.74], [10.23, 7.47, 3.96], [8.06, 10.13, 3.96], [5.44, 10.18, 6.24], [7.62, 7.51, 6.24], [8.06, 9.27, 9.06], [10.23, 6.6, 9.06], [7.62, 6.65, 11.33], [5.44, 9.32, 11.34], [10.2, 5.75, 14.15], [8.06, 8.42, 14.14], [5.45, 8.5, 16.41], [7.57, 5.77, 16.42], [8.03, 7.65, 19.2], [10.25, 10.31, 19.21], [7.63, 10.33, 21.46], [5.44, 7.71, 21.46], [8.07, 8.59, 24.28], [10.23, 5.93, 24.27], [7.62, 5.87, 26.56], [5.44, 8.53, 26.55], [10.23, 6.74, 29.37], [8.06, 9.41, 29.37], [5.44, 9.35, 31.65], [7.62, 6.68, 31.65], [8.06, 10.22, 34.46], [10.23, 7.56, 34.46], [7.62, 7.5, 36.74], [5.44, 10.16, 36.74], [10.23, 12.8, 3.96], [8.06, 15.46, 3.96], [5.45, 15.51, 6.24], [7.62, 12.84, 6.24], [8.06, 14.6, 9.06], [10.23, 11.94, 9.06], [7.62, 11.98, 11.36], [5.45, 14.64, 11.33], [10.27, 11.09, 14.15], [8.0, 13.76, 14.18], [5.28, 13.74, 16.71], [7.66, 11.19, 16.38], [8.05, 12.98, 19.18], [10.23, 15.65, 19.2], [7.61, 15.67, 21.46], [5.44, 12.99, 21.44], [8.06, 13.92, 24.27], [10.23, 11.26, 24.28], [7.62, 11.2, 26.56], [5.44, 13.86, 26.56], [10.23, 12.08, 29.37], [8.06, 14.74, 29.37], [5.44, 14.68, 31.65], [7.62, 12.01, 31.65], [8.06, 15.56, 34.46], [10.23, 12.89, 34.46], [7.62, 12.83, 36.74], [5.44, 15.49, 36.74], [1.73, 4.8, 2.2], [0.89, 2.14, 2.2], [3.5, 3.04, 2.88], [4.34, 0.38, 2.88], [1.34, 0.75, 4.83], [1.27, 3.42, 4.83], [3.96, 3.57, 5.34], [3.88, 0.9, 5.34], [0.87, 1.28, 7.28], [1.74, 3.95, 7.28], [3.5, 2.18, 7.97], [4.34, 4.84, 7.97], [1.27, 2.55, 9.92], [1.34, 5.22, 9.92], [3.96, 2.7, 10.42], [3.87, 0.04, 10.43], [1.74, 3.09, 12.36], [0.86, 0.42, 12.37], [4.34, 3.98, 13.03], [3.49, 1.32, 13.08], [1.24, 1.69, 14.97], [1.33, 4.33, 15.01], [3.88, 4.54, 15.45], [3.9, 1.85, 15.56], [1.68, 2.21, 17.42], [0.89, 4.98, 17.46], [3.13, 0.24, 18.27], [3.66, 3.88, 17.92], [1.26, 1.04, 20.08], [1.32, 3.7, 20.1], [3.88, 1.04, 20.69], [3.96, 3.7, 20.58], [1.72, 3.28, 22.57], [0.9, 0.62, 22.56], [3.49, 5.04, 23.24], [4.37, 2.38, 23.25], [1.35, 1.98, 25.19], [1.27, 4.64, 25.19], [3.95, 4.49, 25.7], [3.89, 1.82, 25.7], [0.88, 1.43, 27.64], [1.73, 4.1, 27.64], [4.36, 3.2, 28.34], [3.48, 0.53, 28.34], [1.35, 2.8, 30.27], [1.26, 0.13, 30.27], [3.88, 2.64, 30.78], [3.96, 5.3, 30.78], [0.88, 2.24, 32.72], [1.74, 4.91, 32.72], [4.35, 4.01, 33.42], [3.48, 1.34, 33.42], [1.27, 0.94, 35.36], [1.35, 3.61, 35.36], [3.88, 3.45, 35.86], [3.96, 0.78, 35.86], [1.74, 0.39, 37.81], [0.88, 3.06, 37.81], [3.5, 2.15, 38.49], [4.34, 4.82, 38.49], [1.73, 10.14, 2.2], [0.89, 7.47, 2.21], [3.5, 8.37, 2.88], [4.34, 5.7, 2.88], [1.34, 6.08, 4.83], [1.27, 8.75, 4.83], [3.96, 8.9, 5.34], [3.88, 6.23, 5.34], [0.87, 6.61, 7.28], [1.74, 9.28, 7.28], [3.49, 7.51, 7.98], [4.34, 10.17, 7.98], [1.27, 7.88, 9.92], [1.33, 10.55, 9.92], [3.96, 8.04, 10.42], [3.88, 5.37, 10.42], [1.73, 8.41, 12.38], [0.88, 5.76, 12.37], [4.34, 9.32, 13.07], [3.51, 6.65, 13.05], [1.33, 6.98, 15.05], [1.33, 9.67, 14.99], [3.86, 9.85, 15.51], [4.0, 7.2, 15.5], [1.78, 7.69, 17.45], [0.69, 10.32, 17.35], [3.71, 6.27, 18.11], [4.42, 8.68, 18.15], [1.32, 6.37, 20.06], [1.3, 9.05, 20.1], [3.88, 6.39, 20.64], [3.94, 9.06, 20.63], [1.72, 8.6, 22.56], [0.9, 5.94, 22.55], [3.47, 10.38, 23.26], [4.36, 7.72, 23.25], [1.35, 7.31, 25.19], [1.26, 9.97, 25.19], [3.95, 9.82, 25.71], [3.89, 7.15, 25.7], [0.88, 6.76, 27.64], [1.73, 9.43, 27.64], [4.36, 8.52, 28.34], [3.48, 5.86, 28.34], [1.35, 8.13, 30.27], [1.26, 5.46, 30.27], [3.88, 7.97, 30.78], [3.96, 10.63, 30.78], [0.88, 7.57, 32.72], [1.74, 10.24, 32.72], [4.35, 9.34, 33.42], [3.48, 6.67, 33.42], [1.27, 6.27, 35.36], [1.35, 8.94, 35.36], [3.88, 8.78, 35.86], [3.96, 6.12, 35.86], [1.73, 5.72, 37.81], [0.88, 8.39, 37.81], [3.5, 7.48, 38.49], [4.34, 10.15, 38.49], [6.95, 10.14, 2.21], [6.11, 7.47, 2.2], [8.72, 8.37, 2.88], [9.57, 5.71, 2.88], [6.57, 6.08, 4.83], [6.5, 8.75, 4.83], [9.18, 8.9, 5.34], [9.1, 6.23, 5.34], [6.1, 6.62, 7.28], [6.96, 9.28, 7.28], [8.72, 7.51, 7.98], [9.57, 10.18, 7.98], [6.5, 7.89, 9.91], [6.56, 10.55, 9.92], [9.19, 8.04, 10.42], [9.1, 5.37, 10.43], [6.97, 8.43, 12.36], [6.11, 5.75, 12.36], [9.58, 9.31, 13.07], [8.72, 6.66, 13.06], [6.52, 7.03, 15.0], [6.56, 9.69, 14.98], [9.11, 9.87, 15.51], [9.17, 7.19, 15.53], [6.95, 7.6, 17.45], [6.14, 10.33, 17.39], [8.64, 5.84, 18.18], [9.57, 8.54, 18.15], [6.49, 6.38, 20.1], [6.55, 9.05, 20.07], [9.11, 6.37, 20.62], [9.16, 9.02, 20.61], [6.95, 8.61, 22.56], [6.12, 5.95, 22.56], [8.72, 10.36, 23.25], [9.58, 7.7, 23.24], [6.58, 7.31, 25.19], [6.49, 9.97, 25.19], [9.18, 9.81, 25.7], [9.12, 7.15, 25.7], [6.11, 6.76, 27.64], [6.96, 9.43, 27.64], [9.58, 8.52, 28.34], [8.71, 5.86, 28.33], [6.58, 8.12, 30.27], [6.49, 5.46, 30.27], [9.11, 7.97, 30.78], [9.18, 10.63, 30.78], [6.1, 7.57, 32.72], [6.96, 10.24, 32.72], [9.58, 9.34, 33.42], [8.71, 6.67, 33.42], [6.49, 6.27, 35.36], [6.57, 8.94, 35.36], [9.11, 8.78, 35.86], [9.18, 6.12, 35.86], [6.96, 5.72, 37.81], [6.1, 8.39, 37.81], [8.72, 7.48, 38.49], [9.56, 10.14, 38.49], [6.95, 15.47, 2.2], [6.11, 12.8, 2.2], [8.72, 13.7, 2.88], [9.57, 11.04, 2.88], [6.56, 11.41, 4.83], [6.5, 14.08, 4.83], [9.18, 14.23, 5.34], [9.1, 11.56, 5.34], [6.1, 11.94, 7.28], [6.96, 14.61, 7.28], [8.72, 12.84, 7.98], [9.57, 15.5, 7.98], [6.5, 13.22, 9.92], [6.57, 15.88, 9.9], [9.18, 13.36, 10.43], [9.1, 10.7, 10.43], [6.97, 13.76, 12.37], [6.08, 11.09, 12.37], [9.54, 14.64, 13.07], [8.71, 11.97, 13.08], [6.48, 12.35, 15.0], [6.53, 15.03, 15.04], [9.06, 15.18, 15.52], [9.22, 12.53, 15.49], [7.16, 13.07, 17.34], [6.06, 15.54, 17.52], [8.71, 11.2, 18.16], [9.65, 13.82, 18.21], [6.6, 11.69, 20.16], [6.54, 14.37, 20.07], [9.18, 11.68, 20.61], [9.14, 14.36, 20.62], [6.94, 13.94, 22.56], [6.12, 11.27, 22.58], [8.71, 15.69, 23.24], [9.58, 13.03, 23.24], [6.58, 12.64, 25.2], [6.49, 15.3, 25.19], [9.17, 15.14, 25.69], [9.12, 12.48, 25.7], [6.11, 12.09, 27.64], [6.96, 14.76, 27.64], [9.58, 13.85, 28.33], [8.71, 11.19, 28.34], [6.58, 13.46, 30.27], [6.49, 10.79, 30.27], [9.11, 13.3, 30.78], [9.18, 15.96, 30.78], [6.1, 12.9, 32.72], [6.96, 15.57, 32.72], [9.58, 14.67, 33.42], [8.71, 12.0, 33.42], [6.49, 11.6, 35.36], [6.57, 14.27, 35.36], [9.11, 14.11, 35.86], [9.18, 11.45, 35.86], [6.96, 11.05, 37.81], [6.1, 13.72, 37.81], [8.72, 12.81, 38.49], [9.56, 15.48, 38.49], [4.88, 1.9, 18.39]], "top_of_the_easiest_route_A": [[2.4, 3.08, 1.14], [0.22, 0.42, 1.14], [2.83, 0.42, 39.56], [5.01, 3.08, 39.56], [2.4, 8.41, 1.14], [0.22, 5.75, 1.14], [2.83, 5.75, 39.56], [5.01, 8.41, 39.56], [7.62, 8.41, 1.14], [5.44, 5.75, 1.14], [8.05, 5.75, 39.56], [10.23, 8.41, 39.56], [7.62, 13.74, 1.14], [5.44, 11.08, 1.14], [8.05, 11.08, 39.56], [10.23, 13.74, 39.56], [3.93, 4.39, 0.26], [3.91, 1.72, 0.26], [1.32, 4.39, 40.44], [1.3, 1.72, 40.44], [3.93, 9.72, 0.26], [3.91, 7.06, 0.26], [1.32, 9.72, 40.44], [1.3, 7.06, 40.44], [9.15, 9.72, 0.26], [9.13, 7.06, 0.26], [6.54, 9.72, 40.44], [6.52, 7.06, 40.44], [9.15, 15.05, 0.26], [9.13, 12.38, 0.26], [6.54, 15.05, 40.44], [6.52, 12.38, 40.44], [5.0, 2.13, 3.96], [2.83, 4.8, 3.96], [0.22, 4.84, 6.25], [2.39, 2.17, 6.25], [2.83, 3.92, 9.06], [5.01, 1.26, 9.06], [2.39, 1.31, 11.35], [0.22, 3.97, 11.35], [4.99, 0.39, 14.15], [2.83, 3.08, 14.16], [0.19, 3.15, 16.38], [2.34, 0.45, 16.39], [2.85, 2.37, 19.07], [4.91, 4.94, 19.17], [2.39, 4.99, 21.46], [0.22, 2.33, 21.45], [2.84, 3.25, 24.27], [5.01, 0.59, 24.27], [2.4, 0.53, 26.55], [0.22, 3.19, 26.56], [5.01, 1.41, 29.36], [2.83, 4.07, 29.36], [0.22, 4.01, 31.65], [2.4, 1.34, 31.65], [2.83, 4.89, 34.46], [5.01, 2.22, 34.46], [2.39, 2.16, 36.74], [0.22, 4.83, 36.74], [5.01, 7.46, 3.96], [2.83, 10.13, 3.96], [0.22, 10.17, 6.24], [2.39, 7.5, 6.24], [2.83, 9.26, 9.06], [5.0, 6.59, 9.05], [2.4, 6.63, 11.33], [0.22, 9.3, 11.34], [5.02, 5.72, 14.15], [2.82, 8.35, 14.16], [0.26, 8.41, 16.43], [2.59, 5.71, 16.69], [2.93, 7.75, 19.23], [4.99, 10.53, 19.12], [2.41, 10.36, 21.45], [0.23, 7.66, 21.44], [2.83, 8.59, 24.27], [5.0, 5.92, 24.27], [2.4, 5.86, 26.55], [0.22, 8.52, 26.55], [5.01, 6.74, 29.36], [2.83, 9.4, 29.36], [0.22, 9.34, 31.65], [2.4, 6.68, 31.65], [2.83, 10.22, 34.46], [5.01, 7.55, 34.46], [2.39, 7.49, 36.74], [0.22, 10.16, 36.74], [10.23, 7.46, 3.96], [8.06, 10.13, 3.96], [5.45, 10.17, 6.25], [7.62, 7.5, 6.24], [8.05, 9.26, 9.06], [10.23, 6.59, 9.06], [7.61, 6.63, 11.33], [5.44, 9.3, 11.34], [10.21, 5.73, 14.15], [8.04, 8.4, 14.15], [5.4, 8.48, 16.45], [7.58, 5.76, 16.41], [8.02, 7.64, 19.21], [10.24, 10.3, 19.2], [7.62, 10.32, 21.45], [5.45, 7.69, 21.46], [8.06, 8.58, 24.28], [10.23, 5.92, 24.27], [7.62, 5.86, 26.55], [5.44, 8.52, 26.55], [10.23, 6.74, 29.36], [8.06, 9.4, 29.36], [5.44, 9.34, 31.65], [7.62, 6.68, 31.65], [8.06, 10.22, 34.46], [10.23, 7.55, 34.46], [7.62, 7.49, 36.74], [5.44, 10.16, 36.74], [10.23, 12.79, 3.96], [8.06, 15.46, 3.96], [5.45, 15.5, 6.24], [7.62, 12.83, 6.24], [8.06, 14.58, 9.06], [10.23, 11.92, 9.06], [7.63, 11.96, 11.37], [5.45, 14.63, 11.34], [10.3, 11.07, 14.17], [8.04, 13.74, 14.17], [5.42, 13.69, 16.53], [7.66, 11.15, 16.39], [8.06, 12.98, 19.18], [10.24, 15.63, 19.2], [7.6, 15.67, 21.45], [5.44, 13.0, 21.44], [8.06, 13.91, 24.26], [10.23, 11.25, 24.27], [7.62, 11.19, 26.55], [5.44, 13.85, 26.55], [10.23, 12.07, 29.36], [8.06, 14.73, 29.36], [5.44, 14.67, 31.65], [7.62, 12.01, 31.65], [8.06, 15.55, 34.46], [10.23, 12.88, 34.46], [7.62, 12.82, 36.74], [5.44, 15.49, 36.74], [1.73, 4.8, 2.21], [0.89, 2.14, 2.21], [3.5, 3.04, 2.88], [4.34, 0.37, 2.88], [1.34, 0.74, 4.83], [1.27, 3.41, 4.83], [3.96, 3.56, 5.34], [3.88, 0.89, 5.34], [0.87, 1.27, 7.28], [1.74, 3.94, 7.29], [3.5, 2.16, 7.98], [4.34, 4.83, 7.97], [1.27, 2.54, 9.92], [1.34, 5.2, 9.92], [3.96, 2.69, 10.43], [3.88, 0.03, 10.43], [1.75, 3.08, 12.36], [0.86, 0.4, 12.37], [4.34, 3.96, 13.05], [3.49, 1.3, 13.08], [1.25, 1.67, 14.96], [1.34, 4.31, 15.0], [3.92, 4.49, 15.5], [3.92, 1.83, 15.55], [1.66, 2.23, 17.4], [0.79, 5.01, 17.41], [3.23, 0.43, 18.21], [3.25, 4.2, 18.12], [1.27, 1.04, 20.07], [1.28, 3.69, 20.12], [3.89, 1.05, 20.65], [3.95, 3.69, 20.64], [1.71, 3.27, 22.57], [0.9, 0.61, 22.56], [3.48, 5.03, 23.24], [4.37, 2.37, 23.25], [1.35, 1.97, 25.19], [1.26, 4.64, 25.19], [3.95, 4.48, 25.7], [3.89, 1.81, 25.7], [0.88, 1.42, 27.64], [1.73, 4.09, 27.63], [4.36, 3.18, 28.33], [3.48, 0.52, 28.33], [1.35, 2.79, 30.27], [1.26, 0.12, 30.27], [3.88, 2.63, 30.78], [3.95, 5.29, 30.78], [0.88, 2.24, 32.72], [1.73, 4.9, 32.72], [4.35, 4.0, 33.42], [3.48, 1.34, 33.42], [1.27, 0.94, 35.35], [1.35, 3.6, 35.35], [3.88, 3.45, 35.86], [3.96, 0.78, 35.86], [1.74, 0.39, 37.8], [0.88, 3.05, 37.8], [3.5, 2.15, 38.49], [4.34, 4.82, 38.49], [1.73, 10.13, 2.21], [0.89, 7.47, 2.21], [3.5, 8.37, 2.88], [4.34, 5.7, 2.88], [1.34, 6.07, 4.83], [1.27, 8.74, 4.83], [3.96, 8.89, 5.34], [3.88, 6.22, 5.34], [0.87, 6.6, 7.28], [1.74, 9.27, 7.28], [3.5, 7.5, 7.97], [4.34, 10.16, 7.98], [1.27, 7.87, 9.91], [1.34, 10.53, 9.92], [3.96, 8.02, 10.42], [3.88, 5.35, 10.42], [1.73, 8.39, 12.37], [0.87, 5.74, 12.37], [4.34, 9.29, 13.06], [3.5, 6.62, 13.04], [1.33, 6.98, 15.05], [1.32, 9.65, 15.0], [3.84, 9.83, 15.51], [4.0, 7.18, 15.48], [1.81, 7.6, 17.49], [0.78, 10.26, 17.4], [4.0, 6.44, 18.03], [4.33, 8.82, 18.15], [1.33, 6.36, 20.05], [1.33, 9.04, 20.1], [3.88, 6.36, 20.6], [3.96, 9.06, 20.64], [1.73, 8.6, 22.55], [0.9, 5.94, 22.55], [3.47, 10.37, 23.26], [4.36, 7.7, 23.24], [1.35, 7.3, 25.19], [1.26, 9.96, 25.19], [3.95, 9.81, 25.7], [3.89, 7.14, 25.7], [0.88, 6.75, 27.63], [1.73, 9.42, 27.63], [4.36, 8.52, 28.33], [3.48, 5.85, 28.33], [1.35, 8.12, 30.27], [1.26, 5.45, 30.27], [3.88, 7.96, 30.78], [3.95, 10.62, 30.78], [0.88, 7.57, 32.72], [1.73, 10.23, 32.72], [4.35, 9.33, 33.42], [3.48, 6.67, 33.42], [1.27, 6.27, 35.35], [1.35, 8.94, 35.35], [3.88, 8.78, 35.86], [3.96, 6.11, 35.86], [1.74, 5.72, 37.81], [0.88, 8.38, 37.8], [3.5, 7.48, 38.49], [4.34, 10.14, 38.49], [6.95, 10.13, 2.21], [6.11, 7.47, 2.21], [8.72, 8.37, 2.88], [9.57, 5.7, 2.88], [6.57, 6.07, 4.83], [6.5, 8.74, 4.84], [9.18, 8.89, 5.34], [9.1, 6.22, 5.34], [6.1, 6.6, 7.28], [6.96, 9.27, 7.29], [8.72, 7.5, 7.98], [9.56, 10.16, 7.98], [6.5, 7.87, 9.92], [6.56, 10.54, 9.93], [9.18, 8.02, 10.43], [9.1, 5.35, 10.43], [6.97, 8.4, 12.37], [6.1, 5.73, 12.36], [9.58, 9.28, 13.08], [8.71, 6.64, 13.07], [6.51, 6.99, 15.01], [6.54, 9.66, 15.02], [9.09, 9.85, 15.5], [9.16, 7.17, 15.53], [6.93, 7.6, 17.46], [6.07, 10.41, 17.38], [8.65, 5.82, 18.17], [9.56, 8.52, 18.15], [6.5, 6.37, 20.1], [6.54, 9.05, 20.05], [9.12, 6.35, 20.61], [9.14, 9.01, 20.62], [6.94, 8.6, 22.55], [6.12, 5.94, 22.56], [8.72, 10.35, 23.24], [9.57, 7.68, 23.24], [6.58, 7.3, 25.19], [6.49, 9.96, 25.19], [9.18, 9.8, 25.7], [9.11, 7.14, 25.7], [6.11, 6.75, 27.63], [6.96, 9.42, 27.63], [9.58, 8.51, 28.33], [8.71, 5.85, 28.33], [6.57, 8.12, 30.27], [6.49, 5.45, 30.27], [9.11, 7.96, 30.78], [9.18, 10.62, 30.78], [6.1, 7.57, 32.72], [6.96, 10.23, 32.72], [9.58, 9.33, 33.42], [8.71, 6.67, 33.42], [6.49, 6.27, 35.35], [6.57, 8.94, 35.35], [9.11, 8.78, 35.86], [9.18, 6.11, 35.86], [6.96, 5.72, 37.81], [6.1, 8.38, 37.8], [8.72, 7.48, 38.49], [9.56, 10.14, 38.49], [6.95, 15.46, 2.21], [6.11, 12.8, 2.21], [8.72, 13.7, 2.88], [9.57, 11.03, 2.88], [6.56, 11.4, 4.84], [6.5, 14.07, 4.83], [9.18, 14.22, 5.34], [9.1, 11.56, 5.34], [6.1, 11.93, 7.29], [6.96, 14.6, 7.28], [8.72, 12.83, 7.98], [9.57, 15.49, 7.98], [6.5, 13.2, 9.93], [6.56, 15.87, 9.91], [9.19, 13.35, 10.43], [9.1, 10.68, 10.43], [6.97, 13.73, 12.38], [6.09, 11.07, 12.38], [9.55, 14.63, 13.07], [8.72, 11.95, 13.09], [6.47, 12.34, 15.02], [6.57, 15.01, 15.01], [9.09, 15.16, 15.53], [9.24, 12.5, 15.5], [7.22, 13.05, 17.31], [6.05, 15.48, 17.47], [8.65, 11.15, 18.19], [9.68, 13.78, 18.22], [6.58, 11.7, 20.13], [6.56, 14.38, 20.08], [9.17, 11.68, 20.61], [9.16, 14.35, 20.62], [6.94, 13.94, 22.56], [6.12, 11.26, 22.56], [8.71, 15.68, 23.24], [9.58, 13.02, 23.23], [6.58, 12.63, 25.19], [6.49, 15.3, 25.19], [9.18, 15.13, 25.7], [9.12, 12.47, 25.69], [6.11, 12.08, 27.64], [6.96, 14.75, 27.64], [9.58, 13.84, 28.33], [8.71, 11.18, 28.33], [6.57, 13.45, 30.27], [6.49, 10.78, 30.27], [9.11, 13.29, 30.78], [9.18, 15.95, 30.78], [6.1, 12.9, 32.72], [6.96, 15.56, 32.72], [9.58, 14.66, 33.42], [8.71, 12.0, 33.42], [6.49, 11.6, 35.35], [6.57, 14.27, 35.35], [9.11, 14.11, 35.86], [9.18, 11.44, 35.86], [6.96, 11.05, 37.8], [6.1, 13.72, 37.8], [8.72, 12.81, 38.49], [9.56, 15.48, 38.49], [4.84, 2.32, 18.37]]}, "run_times": ["search for forms and paths on the learned potential PET-MAD (385 atoms): 16,788 s on 16 vCPUs (AMD EPYC).", "r²SCAN relaxations of forms, paths and saddles in the DFT code, 43 runs (385 atoms): 29 to 119 s each on one H100.", "search for forms and paths on the learned potential PET-MAD, 9 runs (241 to 385 atoms): 2 to 7,921 s each on 8 vCPUs (AMD EPYC, Intel Xeon).", "r²SCAN single point, with a search for lower electronic states, in the DFT code, 7 runs (384 to 385 atoms): 44 to 87 s each on one H100.", "HSE06 stresses of the perfect crystal, for its lattice, in the DFT code (12 atoms): 40 s on 16 vCPUs (AMD EPYC).", "HSE06 single point, with a search for lower electronic states, in the DFT code, 4 runs (384 to 385 atoms): 138 to 145 s each on one H100.", "r²SCAN electronic permittivity of the perfect crystal (12 atoms): 41 s on 16 vCPUs (AMD EPYC).", "DD-PBE0 stresses of the perfect crystal, for its lattice, in the DFT code (12 atoms): 44 s on 16 vCPUs (AMD EPYC).", "DD-PBE0 single point, with a search for lower electronic states, in the DFT code, 4 runs (384 to 385 atoms): 178 to 184 s each on one H100.", "PBEsol stresses of the perfect crystal, for its lattice, in the DFT code (12 atoms): 12 s on 16 vCPUs (AMD EPYC).", "PBEsol single point, with a search for lower electronic states, in the DFT code, 4 runs (384 to 385 atoms): 25 to 27 s each on one H100.", "r²SCAN band edges of the perfect crystal (12 atoms): 7 s on 16 vCPUs (Intel Xeon).", "HSE06 band edges of the perfect crystal (12 atoms): 17 s on 16 vCPUs (AMD EPYC).", "DD-PBE0 band edges of the perfect crystal (12 atoms): 18 s on 16 vCPUs (AMD EPYC).", "PBEsol band edges of the perfect crystal (12 atoms): 7 s on 16 vCPUs (AMD EPYC).", "r²SCAN relaxations of forms, paths and saddles in the DFT code, 33 runs (241 atoms): 63 to 1,309 s each on 16 vCPUs (AMD EPYC, Intel Xeon).", "r²SCAN single point, with a search for lower electronic states, in the DFT code, 4 runs (240 to 241 atoms): 18 to 30 s each on one H200.", "HSE06 single point, with a search for lower electronic states, in the DFT code, 3 runs (240 to 241 atoms): 51 to 63 s each on one H200.", "DD-PBE0 single point, with a search for lower electronic states, in the DFT code, 3 runs (240 to 241 atoms): 60 to 66 s each on one H200.", "PBEsol single point, with a search for lower electronic states, in the DFT code, 3 runs (240 to 241 atoms): 12 to 16 s each on one H200."]}